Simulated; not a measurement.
{"material": "amorphous Ta₆₁Zr₃₉ oxide", "nominal_atomic_percent": {"O": 69.74, "Ta": 18.46, "Zr": 11.8}, "how_its_cells_were_made": "The learned potential PET-MAD-S 1.6 cooled 6 melts of about 98 atoms (starting temperature 4100 to 4500 K) at 91 to 99 K/ps, with its pressure corrected to DFT's, to 45% of their starting temperature, and then to 300 K in a few ps. VASP, in r²SCAN+rVV10 without spin, then relaxed each glass's atoms and volume at 0 K. Springs kept the hot anions from pairing. So fast a quench leaves more disorder than a real glass has, and the composition may really crystallise or unmix.", "cell": "Number 1 of 6. One cell's values scatter about the glass's.", "atoms_in_the_cell": {"O": 69, "Ta": 18, "Zr": 12}, "structure": {"method": "A learned potential's quench, last relaxed in r²SCAN+rVV10 by our DFT code.", "cubic_cell_side_angstrom": 10.922, "positions_angstrom": {"O": [[9.33, 2.53, 4.54], [8.09, 5.99, 4.37], [0.18, 4.13, 0.19], [9.41, 6.05, 10.64], [7.03, 1.31, 3.15], [3.97, 5.92, 6.51], [3.72, 4.42, 9.71], [6.22, 4.0, 2.87], [6.72, 6.37, 6.52], [2.34, 9.36, 3.82], [3.75, 6.73, 10.7], [2.55, 0.6, 2.1], [0.19, 4.66, 4.44], [0.41, 5.35, 8.81], [7.54, 5.74, 9.02], [10.01, 5.37, 2.35], [5.68, 4.19, 8.16], [10.51, 8.77, 4.42], [3.82, 1.54, 10.25], [1.78, 3.61, 6.68], [8.6, 10.52, 1.58], [8.96, 7.77, 1.88], [2.32, 3.7, 1.02], [4.38, 2.45, 1.9], [1.13, 9.08, 8.91], [0.04, 2.56, 2.26], [4.32, 4.02, 4.93], [0.86, 7.21, 10.43], [0.27, 0.45, 5.78], [6.16, 6.17, 0.54], [9.64, 0.79, 10.18], [5.97, 3.62, 10.61], [5.48, 8.64, 6.11], [9.27, 3.25, 9.51], [7.08, 3.2, 5.59], [3.9, 2.17, 7.56], [5.39, 7.43, 3.6], [1.93, 6.73, 4.15], [1.35, 5.95, 1.48], [0.19, 8.61, 6.75], [6.18, 8.87, 1.0], [2.39, 4.19, 3.5], [3.88, 9.13, 9.05], [2.48, 7.0, 8.64], [9.94, 10.29, 8.27], [8.29, 0.59, 6.8], [9.26, 4.75, 7.03], [9.08, 0.06, 4.39], [2.86, 8.76, 6.16], [1.15, 6.51, 6.48], [3.35, 0.55, 5.51], [0.28, 8.59, 1.79], [9.49, 7.17, 8.32], [0.98, 1.55, 10.85], [8.58, 2.76, 1.21], [5.04, 10.26, 3.05], [4.09, 5.58, 2.12], [3.18, 8.64, 1.25], [7.42, 9.21, 8.83], [7.63, 9.16, 3.54], [6.02, 0.36, 5.41], [1.44, 2.11, 4.48], [6.29, 0.76, 0.68], [1.35, 0.93, 8.28], [0.12, 10.82, 2.73], [5.62, 7.1, 8.73], [8.22, 8.44, 6.37], [1.69, 10.09, 0.0], [6.43, 1.42, 8.78]], "Ta": [[1.8, 9.78, 2.07], [10.38, 6.76, 1.1], [9.47, 9.4, 2.77], [0.76, 4.37, 2.5], [2.77, 1.91, 0.78], [4.34, 4.03, 2.99], [5.44, 5.5, 9.93], [10.78, 1.35, 4.03], [0.46, 10.88, 9.49], [9.37, 5.02, 8.93], [10.12, 2.53, 0.23], [6.61, 10.37, 1.98], [4.94, 2.53, 8.99], [2.66, 8.42, 10.18], [7.47, 1.37, 5.01], [7.54, 7.51, 7.99], [1.34, 8.13, 5.14], [0.55, 7.31, 8.17]], "Zr": [[9.2, 4.54, 5.06], [4.16, 7.74, 7.37], [8.04, 0.2, 8.78], [5.72, 4.64, 6.27], [9.69, 9.98, 6.18], [6.99, 7.61, 4.74], [4.39, 10.01, 4.92], [6.61, 2.64, 1.42], [1.96, 5.29, 10.42], [4.92, 7.4, 1.65], [2.29, 5.0, 5.45], [2.06, 1.65, 6.45]]}}, "density": {"method": "The volume that VASP's r²SCAN+rVV10 gave after the learned potential's quench.", "known_error": "It was 4% from the measured density (root mean square) in 45 oxide glasses and dense films.", "g_per_cm3": 6.95}, "thermal_conductivity": {"method": "Calculated by the harmonic theory of Allen and Feldman, in r²SCAN+rVV10 without spin, by our plane-wave PAW DFT code. That relaxed the cell's atoms again at its volume, to 0.003 eV/Å, and found its force constants by perturbation theory, at 500 eV and Γ. They were interpolated to 4×4×4 wavevectors, with the long-ranged forces of the Born charges. A mode's diffusivity sums its couplings to the others by the heat flux, and we gave that sum's delta function a Gaussian's standard deviation of 1.1 meV, which is four spacings of the lower half of the modes. The modes have Bose–Einstein statistics, and the structure is frozen at every temperature. Anharmonicity, the long free paths of sound waves, any electrons' heat and a film's interfaces are left out.", "known_error": "It usually reads low, and it failed its check on films. For about 55 bulk oxide glasses at room temperature, it gave a median 0.8 of the measured value, and 0.65 to 1.1 for eight in ten. About a quarter of those were measured as diffusivities, which we multiplied by our own heat capacities. For 19 oxide and nitride films the median was 0.8 too, but that range was 0.5 to 1.6, and it predicted the changes between one laboratory's films no better than assuming none. In–Zn and In–Ga–Zn oxides read 0.45 to 0.75, and no oxide of Hf or Zr could be checked. Other temperatures are nearly unchecked, and the cold values can be much lower still, as Si₃N₄'s was at 100 K.", "at_300_k_w_per_m_k": 0.795, "along_x_y_and_z_at_300_k_w_per_m_k": [0.798, 0.791, 0.795], "by_temperature_w_per_m_k": {"100 K": 0.395, "150 K": 0.543, "200 K": 0.653, "250 K": 0.734, "300 K": 0.795, "400 K": 0.873, "500 K": 0.918, "600 K": 0.946}}, "dielectric_response": {"method": "Perturbation theory in r²SCAN+rVV10 by our DFT code, on a shifted 2×2×2 mesh, with the ions' part from the harmonic modes at Γ. One soft mode can dominate that part in a cell.", "known_error": "These weren't themselves checked against measurements. In 356 oxide cells both constants were a median 2% above those of a method in VASP, whose static constant erred by about 25% against measured oxides. That one was 1.6 to 1.8 times too high for five of nine films with much La or Zr, and only 0.4 to 0.6 of the four highest measured constants, those of Nb₂O₅, SrTa₂O₆, LaLuO₃ and a bismuth borate.", "electronic_dielectric_constant": 4.45, "static_dielectric_constant": 19.0, "mean_born_charges_e": {"O": -2.48, "Ta": 5.89, "Zr": 5.42}}, "run_times": ["r²SCAN+rVV10 relaxation, perturbation theory with a field and Allen–Feldman sums in our DFT code (99 atoms): 567 s on 16 vCPUs (AMD EPYC)."]}